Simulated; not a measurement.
{"formula": "Rb5H4Cl", "space_group": "Immm", "property": "Bader charges", "method": {"name": "r²SCAN+rVV10, with Bader's analysis of the density", "program": "our DFT code", "known_error": "In our tests on over 100 crystals, our DFT code's and VASP's mean charges of an element differed by 0.01 e in the median, and by about 0.3 e at most, in perchlorates, where our DFT code's match a calculation with all the electrons."}, "notes": ["A Bader charge is not an oxidation state: in a salt it's usually smaller, and in an alloy it also counts how the atoms share the space.", "Our own script averages the atoms' charges, and gives any maximum of the density on a bond between two like atoms of a non-metal or metalloid to those atoms.", "The remaining notes are on the crystal's structure and ground state.", "The gap in r²SCAN+rVV10 is typically 20 to 30% too narrow, by our tests."], "structure": {"cell": {"a": 4.288, "b": 6.205, "c": 21.562}, "sites": [["Rb", "2a", 0, 0, 0], ["Rb", "4i", 0, 0, 0.1986], ["Rb", "4i", 0, 0, 0.3886], ["H", "4j", 0.5, 0, 0.1028], ["H", "4j", 0.5, 0, 0.2952], ["Cl", "2d", 0.5, 0, 0.5]], "relaxed_in": "r²SCAN+rVV10", "starting_structure": "a calculated one from the Alexandria database"}, "values": {"mean_charges_e": {"Rb": 0.79, "H": -0.78, "Cl": -0.85}, "mean_basin_volumes_Å3": {"Rb": 31.8, "H": 22.6, "Cl": 37.4}}, "ground_state": {"method": "r²SCAN+rVV10", "program": "our DFT code", "energy_above_hull_meV_per_atom": 14, "magnetic_order": "none"}, "run_times": {"this_property": ["Our DFT code, r²SCAN+rVV10 single point with Bader charges (10 atoms, 200 k-points): 23 s on 4 vCPUs (Intel Xeon)."]}}